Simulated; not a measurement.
{"material": "amorphous In₄₇Ga₃₇Zn₁₆ oxide", "nominal_atomic_percent": {"Ga": 15.29, "In": 19.42, "O": 58.68, "Zn": 6.61}, "how_its_cells_were_made": "The learned potential PET-MAD-S 1.6 cooled 6 melts of about 98 atoms (starting temperature 3300 to 3600 K) at 73 to 78 K/ps, with its pressure corrected to DFT's, to 45% of their starting temperature, and then to 300 K in a few ps. VASP, in r²SCAN+rVV10 without spin, then relaxed each glass's atoms and volume at 0 K. Springs kept the hot anions from pairing. So fast a quench leaves more disorder than a real glass has, and the composition may really crystallise or unmix.", "cell": "Number 4 of 6. One cell's values scatter about the glass's.", "atoms_in_the_cell": {"Ga": 15, "In": 19, "O": 57, "Zn": 6}, "structure": {"method": "A learned potential's quench, last relaxed in r²SCAN+rVV10 by our DFT code.", "cubic_cell_side_angstrom": 10.717, "positions_angstrom": {"Ga": [[10.61, 6.53, 1.39], [5.72, 6.97, 9.73], [7.38, 8.18, 4.16], [5.79, 2.73, 6.94], [0.51, 2.84, 2.78], [9.19, 3.85, 0.59], [3.84, 4.79, 7.39], [9.15, 5.84, 5.52], [7.51, 9.57, 8.91], [3.48, 2.67, 2.04], [1.01, 0.55, 4.66], [2.79, 10.36, 7.49], [7.3, 1.24, 0.42], [8.43, 1.31, 7.17], [9.51, 3.1, 5.14]], "In": [[7.23, 3.45, 3.11], [10.44, 9.35, 7.21], [8.74, 0.51, 3.69], [1.39, 4.29, 10.1], [1.99, 10.44, 1.79], [3.88, 4.75, 4.44], [10.68, 8.51, 4.03], [3.08, 8.16, 4.92], [4.86, 7.81, 2.17], [1.29, 8.39, 10.07], [6.4, 6.15, 6.73], [5.78, 9.92, 6.13], [9.24, 6.73, 9.14], [1.26, 2.92, 6.92], [3.75, 2.16, 9.74], [5.46, 0.13, 3.04], [1.3, 6.29, 6.84], [10.63, 1.21, 9.89], [4.65, 10.1, 10.4]], "O": [[7.36, 2.7, 7.86], [9.8, 4.68, 9.67], [0.56, 2.48, 4.83], [9.89, 2.92, 7.04], [3.29, 6.19, 6.04], [0.08, 5.12, 5.67], [2.07, 4.77, 8.12], [5.61, 1.35, 10.56], [1.06, 8.13, 5.87], [7.45, 6.54, 10.17], [8.26, 1.69, 5.34], [2.08, 0.86, 6.23], [10.04, 7.79, 0.19], [3.59, 6.54, 3.35], [5.06, 6.04, 8.29], [0.66, 0.99, 2.83], [2.95, 8.94, 0.55], [8.38, 5.75, 7.27], [0.78, 7.0, 2.89], [3.54, 3.78, 0.4], [0.31, 3.22, 0.91], [7.18, 4.13, 1.11], [5.33, 1.32, 5.85], [5.48, 4.43, 6.0], [3.05, 1.23, 0.86], [3.89, 0.35, 8.74], [6.78, 7.11, 2.81], [5.05, 3.8, 2.88], [8.98, 7.51, 4.83], [9.21, 9.41, 2.77], [4.9, 6.46, 0.57], [0.48, 7.2, 8.51], [1.48, 6.09, 0.44], [1.49, 2.36, 9.07], [3.02, 3.5, 5.9], [4.58, 9.09, 3.84], [0.4, 10.27, 0.32], [8.75, 8.48, 8.13], [7.12, 1.35, 2.36], [9.73, 0.45, 8.15], [10.21, 10.33, 5.26], [4.53, 3.25, 8.19], [3.77, 1.33, 3.36], [7.12, 10.67, 7.5], [8.17, 4.46, 4.77], [9.31, 5.35, 1.73], [5.83, 8.75, 9.21], [1.82, 9.65, 3.79], [1.38, 9.74, 8.43], [9.32, 2.73, 3.12], [3.86, 9.25, 6.55], [5.63, 9.59, 1.4], [2.2, 3.83, 2.89], [8.81, 2.16, 10.6], [7.04, 10.02, 4.33], [7.99, 10.31, 10.53], [6.34, 7.86, 5.7]], "Zn": [[8.74, 3.98, 8.19], [9.34, 9.49, 0.88], [2.26, 5.76, 2.21], [3.59, 1.76, 5.23], [5.26, 4.58, 0.91], [7.58, 6.2, 1.35]]}}, "density": {"method": "The volume that VASP's r²SCAN+rVV10 gave after the learned potential's quench.", "known_error": "It was 4% from the measured density (root mean square) in 45 oxide glasses and dense films.", "g_per_cm3": 6.11}, "thermal_conductivity": {"method": "Calculated by the harmonic theory of Allen and Feldman, in r²SCAN+rVV10 without spin, by our plane-wave PAW DFT code. That relaxed the cell's atoms again at its volume, to 0.003 eV/Å, and found its force constants by perturbation theory, at 500 eV and Γ. They were interpolated to 4×4×4 wavevectors, with the long-ranged forces of the Born charges. A mode's diffusivity sums its couplings to the others by the heat flux, and we gave that sum's delta function a Gaussian's standard deviation of 1.1 meV, which is four spacings of the lower half of the modes. The modes have Bose–Einstein statistics, and the structure is frozen at every temperature. Anharmonicity, the long free paths of sound waves, any electrons' heat and a film's interfaces are left out.", "known_error": "It usually reads low, and it failed its check on films. For about 55 bulk oxide glasses at room temperature, it gave a median 0.8 of the measured value, and 0.65 to 1.1 for eight in ten. About a quarter of those were measured as diffusivities, which we multiplied by our own heat capacities. For 19 oxide and nitride films the median was 0.8 too, but that range was 0.5 to 1.6, and it predicted the changes between one laboratory's films no better than assuming none. In–Zn and In–Ga–Zn oxides read 0.45 to 0.75, and no oxide of Hf or Zr could be checked. Other temperatures are nearly unchecked, and the cold values can be much lower still, as Si₃N₄'s was at 100 K.", "cautions": ["Some of these results are doubtful; see the notes after them."], "at_300_k_w_per_m_k": 0.796, "along_x_y_and_z_at_300_k_w_per_m_k": [0.778, 0.832, 0.779], "by_temperature_w_per_m_k": {"100 K": 0.469, "150 K": 0.604, "200 K": 0.694, "250 K": 0.755, "300 K": 0.796, "400 K": 0.846, "500 K": 0.873, "600 K": 0.889}, "notes_on_the_results": {"cautions": ["In this cell, some interpolated modes away from Γ are imaginary, and are left out."]}}, "dielectric_response": {"method": "Perturbation theory in r²SCAN+rVV10 by our DFT code, on a shifted 2×2×2 mesh, with the ions' part from the harmonic modes at Γ. One soft mode can dominate that part in a cell.", "known_error": "These weren't themselves checked against measurements. In 356 oxide cells both constants were a median 2% above those of a method in VASP, whose static constant erred by about 25% against measured oxides. That one was 1.6 to 1.8 times too high for five of nine films with much La or Zr, and only 0.4 to 0.6 of the four highest measured constants, those of Nb₂O₅, SrTa₂O₆, LaLuO₃ and a bismuth borate.", "electronic_dielectric_constant": 4.11, "static_dielectric_constant": 15.6, "mean_born_charges_e": {"Ga": 2.93, "In": 3.26, "O": -2.07, "Zn": 2.08}}, "run_times": ["r²SCAN+rVV10 relaxation, perturbation theory with a field and Allen–Feldman sums in our DFT code (97 atoms): 684 s on 16 vCPUs (AMD EPYC)."]}